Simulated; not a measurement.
{"formula": "CaFeCoB2", "space_group": "I-4m2", "property": "relaxed structure and formation energy", "method": {"name": "r²SCAN", "program": "dft", "known_error": "On magnetic metals in our tests, it missed measured formation enthalpies by 0.08 eV per atom and volumes by 2% on average. Its competing phases and elements may have used any of our builds. Put on one zero, their energies agreed within 0.13 meV per atom in nine of ten, but about one magnetic run in fifty ended in another state."}, "notes": ["A learned potential took the relaxation's first steps, and DFT finished it. No distortion of lower symmetry was looked for, except any that an order of spins or orbitals brings, so the crystal may be unstable against one.", "The hull is built from a list of measured and predicted phases of these elements, in the same method. Most of those were relaxed by a learned potential and then loosely by DFT, which in a few left the potential's cell as it was.", "In our tests the cohesive energies of 22 transition metals missed by 0.4 eV per atom on average, and a compound carries its elements' errors in proportion.", "The states at the Fermi level are averaged over about 0.1 eV.", "Our list of phases has no other structure of this formula, so none was compared.", "r²SCAN puts the magnetic metals Cr, Fe and Co too low in energy beside many of their compounds, so one that has been made can seem unstable, most of all where that element is among its competing phases. In our tests, the formation energies of CoSb, Co₂P, Zr₂Co, HfCo₂, FeGe, FeSi and Cr₃Si lay about 0.1 to 0.2 eV per atom above measured ones, but those of Pt's alloys with Cr or Fe (CrPt₃, FePt, FePt₃ and Fe₃Pt) lay about as far below.", "r²SCAN can give a metal moments that are too large, or that the real one lacks, and can choose the wrong order."], "caution": "Some of these results are doubtful; see the notes after them.", "values": {"formation_energy_eV_per_atom": -0.227, "energy_above_hull_meV_per_atom": 94, "cohesive_energy_eV_per_atom": 5.0, "band_gap_eV": 0.0, "states_at_fermi_level_per_eV_per_atom": 0.43, "unenhanced_sommerfeld_coefficient_mJ_per_K2_per_mol_of_atoms": 1.02, "density_g_per_cm3": 4.6, "volume_Å3_per_atom": 12.73, "magnetic_order": "antiferromagnetic", "kind_of_order_is_decided_in_this_method": true, "net_moment_μB_per_formula_unit": 0.0, "dimensions_of_bonding": 3, "is_polar": false, "nearest_neighbours_Å": {"Co–B": 1.95, "Fe–B": 1.95, "Ca–Fe": 3.04}, "neighbours": {"Ca": "4 Fe at 3.04 Å, 4 Co at 3.04 Å, 10 B (8 at 3.06 and 2 at 3.20 Å) and 4 Ca at 3.60 Å", "Fe": "4 B at 1.95 Å, 4 Co at 2.55 Å and 4 Ca at 3.04 Å", "Co": "4 B at 1.95 Å, 4 Fe at 2.55 Å and 4 Ca at 3.04 Å", "B": "2 Fe at 1.95 Å, 2 Co at 1.95 Å and 5 Ca (4 at 3.06 and 1 at 3.20 Å)"}, "shortest_distances_of_other_pairs_Å": {"Fe–Fe": 3.6, "Co–Co": 3.6}, "lowest_mixture_of_other_formulas": [{"formula": "CaB4", "space_group": "P4/mbm", "share_of_atoms": 0.444, "formation_energy_eV_per_atom": -0.466, "structure_is_from": "the Materials Project"}, {"formula": "Fe9Co7", "space_group": "Pm-3m", "share_of_atoms": 0.356, "formation_energy_eV_per_atom": -0.205, "structure_is_from": "the Materials Project"}, {"formula": "CaCoB", "space_group": "P4/nmm", "share_of_atoms": 0.133, "formation_energy_eV_per_atom": -0.312, "structure_is_from": "OQMD"}, {"formula": "Ca", "share_of_atoms": 0.067}], "energy_above_that_mixture_meV_per_atom": 94}, "structure": {"cell": {"a": 3.603, "c": 9.804}, "sites": [["Ca", "2a", 0, 0, 0], ["Fe", "2c", 0, 0.5, 0.25], ["Co", "2d", 0, 0.5, 0.75], ["B", "4e", 0, 0, 0.3268]], "relaxed_in": "r²SCAN", "before_relaxation": {"source": "a calculated one from the Alexandria database", "space_group": "I-4m2", "cell": {"a": 3.636, "c": 9.739}, "sites": [["Ca", "2a", 0, 0, 0], ["Fe", "2c", 0, 0.5, 0.25], ["Co", "2d", 0, 0.5, 0.75], ["B", "4e", 0, 0, 0.326]]}}, "notes_on_the_results": {"notes": ["The formation energy is relative to fcc Ca, ferromagnetic bcc Fe, ferromagnetic fcc Co (lower in r²SCAN than its usual form) and α-rhombohedral B.", "In its magnetic order, a distortion shifts atoms by up to 0.04 Å, which is averaged out in the structure that is given."]}, "run_times": {"relaxation_and_ground_state": ["The learned potential PET-OMat, first guess at the structure, which DFT may not use (5 atoms): 6 s on 4 vCPUs (Intel Xeon).", "r²SCAN single point, 11 runs: from 7 s (5 atoms, 800 k-points, light settings) to 38 s (10 atoms, 400 k-points, spin-polarised, light settings) on 4 vCPUs (AMD EPYC), summing to 3.7 min.", "r²SCAN single point, 7 runs (spin-polarised): from 17 s (10 atoms, 1,152 k-points) to 77 s (20 atoms, 576 k-points) on 16 vCPUs (AMD EPYC), summing to 3.8 min.", "r²SCAN relaxation, 2 runs (5 atoms, spin-polarised): 13 s (576 k-points, 6 steps) and 34 s (512 k-points, 7 steps) on 4 vCPUs (AMD EPYC).", "r²SCAN relaxation, 5 runs (spin-polarised): from 15 s (10 atoms, 300 k-points, 6 steps) to 82 s (20 atoms, 144 k-points, 10 steps) on 16 vCPUs (AMD EPYC), summing to 4.6 min.", "r²SCAN single point, 2 runs (5 atoms, spin-polarised, light settings): 89 s (784 k-points) and 93 s (800 k-points) on 4 vCPUs (AMD EPYC).", "r²SCAN single point with band energies (20 atoms, 576 k-points, bands at 253 k-points, spin-polarised): 2.7 min on 16 vCPUs (AMD EPYC).", "Together these used 3.5 vCPU-hours."]}}